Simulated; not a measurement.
{"formula": "Ag2GeP2", "space_group": "I-42d", "property": "Seebeck coefficient against doping and temperature", "of": {"carriers": "holes"}, "method": {"name": "Boltzmann equation at a constant relaxation time, on HSE06's bands with spin–orbit coupling, as our own script fitted them to its levels and r²SCAN's", "program": "The DFT code and BoltzTraP2 26.3.1", "known_error": "In our tests on five undoped semimetals at 300 K, it had the wrong sign in two, and missed the measured coefficients by 8 to 79 μV/K, while it gave another, Fe₂VAl, a false gap of about 1 eV. In later tests with the DFT code on ScAs and WSi₂, whose bands overlap by over 1 eV, it had the right signs, and missed their small coefficients by up to 7 μV/K. In our tests on 16 doped crystals with gaps under 1 eV in r²SCAN, it missed 66 measured coefficients by 20 μV/K in the median, and nine in ten by under 70."}, "notes": ["BoltzTraP2 interpolated the bands from 108 k-points that symmetry leaves distinct, and misses further points near the edges by about 2 meV.", "Each mass is that of one parabolic band with as many holes and the same conductivity or Seebeck coefficient. Those are of the holes alone, and count the undoped crystal's own among them.", "The values without an axis are for grains of all orientations side by side.", "While one sign of carrier conducts, the coefficient depends on how the relaxation time changes with energy, and not on its length. The second set of values has scattering in proportion to the density of states, which in doped crystals missed measurements by more, nearly always falling short, and sometimes had the wrong sign.", "The highest power factor is sought among the dopings of 10¹⁷ to 10²¹ per cm³ that give the coefficient the carriers' own sign, and leave the Fermi level within 0.5 eV of the gap.", "Doping only moves the Fermi level in the static crystal's bands, which is crude at 10²¹ per cm³. Phonon drag and polarons are left out, and whether the crystal can be so doped or so heated isn't calculated."], "caution": "Some of these results are doubtful; see the notes after them.", "structure": {"cell": {"a": 6.686, "c": 8.605}, "sites": [["Ag", "8d", 0.4436, 0.25, 0.125], ["Ge", "4a", 0, 0, 0], ["P", "8d", 0.819, 0.25, 0.125]], "relaxed_in": "r²SCAN", "starting_structure": "a guess, made by putting other elements into another crystal's structure, and relaxing or resizing it with learned potentials"}, "values": {"net_doping_per_cm3": [1e+18, 1e+19, 1e+20, 1e+21], "seebeck_coefficient_microvolt_per_K": {"300 K": [279, 117, 35, null], "600 K": [80, 183, 70, null], "900 K": [5, 142, 103, null]}, "seebeck_coefficient_with_scattering_by_density_of_states_microvolt_per_K": {"300 K": [232, 71, 9, null], "600 K": [92, 126, 23, null], "900 K": [12, 96, 40, null]}, "seebeck_coefficient_by_axis_microvolt_per_K": {"a": {"300 K": [276, 126, 41, null], "600 K": [-64, 181, 81, null], "900 K": [-106, 75, 117, null]}, "c": {"300 K": [281, 111, 29, null], "600 K": [258, 184, 60, null], "900 K": [200, 206, 90, null]}}, "conductivity_over_relaxation_time_1e18_per_ohm_m_s": {"300 K": [0.16, 1.4, 9.6, null], "600 K": [0.42, 1.3, 9.3, null], "900 K": [1.2, 1.6, 8.8, null]}, "conductivity_over_relaxation_time_by_axis_1e18_per_ohm_m_s": {"a": {"300 K": [0.085, 0.79, 6.6, null], "600 K": [0.35, 0.79, 6.5, null], "900 K": [1.1, 1.2, 6.4, null]}, "c": {"300 K": [0.31, 2.7, 15, null], "600 K": [0.56, 2.4, 15, null], "900 K": [1.3, 2.4, 14, null]}}, "undoped_seebeck_coefficient_microvolt_per_K": {"300 K": 25, "600 K": -5, "900 K": -18}, "undoped_seebeck_coefficient_with_scattering_by_density_of_states_microvolt_per_K": {"300 K": 120, "600 K": 33, "900 K": -4}, "undoped_seebeck_coefficient_by_axis_microvolt_per_K": {"a": {"300 K": -208, "600 K": -148, "900 K": -126}, "c": {"300 K": 383, "600 K": 244, "900 K": 192}}, "undoped_conductivity_over_relaxation_time_1e18_per_ohm_m_s": {"300 K": 0.028, "600 K": 0.39, "900 K": 1.2}, "undoped_conductivity_over_relaxation_time_by_axis_1e18_per_ohm_m_s": {"a": {"300 K": 0.025, "600 K": 0.38, "900 K": 1.2}, "c": {"300 K": 0.033, "600 K": 0.43, "900 K": 1.2}}, "undoped_carriers_of_each_sign_per_cm3": {"300 K": 9.4e+16, "600 K": 1.5e+18, "900 K": 5e+18}, "fermi_level_below_the_valence_band_top_eV": {"300 K": [-0.02, 0.07, 0.29, null], "600 K": [-0.06, 0.03, 0.28, null], "900 K": [-0.07, 0.0, 0.26, null]}, "conductivity_mass_in_electron_masses": {"300 K": [0.18, 0.2, 0.29, null], "600 K": [0.21, 0.22, 0.3, null], "900 K": [0.24, 0.25, 0.32, null]}, "seebeck_mass_in_electron_masses": {"300 K": [0.2, 0.2, 0.25, null], "600 K": [0.21, 0.22, 0.26, null], "900 K": [0.23, 0.23, 0.27, null]}, "highest_power_factor_over_relaxation_time_1e10_W_per_m_K2_s": {"300 K": 2.0, "600 K": 5.3, "900 K": 9.4}, "doping_at_that_power_factor_per_cm3": {"300 K": 7e+18, "600 K": 3e+19, "900 K": 8e+19}, "seebeck_coefficient_at_that_power_factor_microvolt_per_K": {"300 K": 142, "600 K": 125, "900 K": 113}, "gap_of_these_bands_eV": 0.19}, "ground_state": {"method": "r²SCAN", "program": "dft", "energy_above_hull_meV_per_atom": 36, "magnetic_order": "none"}, "notes_on_the_results": {"notes": ["The bands are r²SCAN's, corrected by a fit to HSE06's own levels at 48 k-points. Near the edges the fit misses a point that is left out of it by about 15 meV, on average.", "The bands have a gap of 0.19 eV, against an overlap of 0.04 eV in r²SCAN with spin–orbit coupling.", "Within 0.3 eV of their top, the valence bands have maxima at Γ (one valley).", "If the real crystal has a gap, even HSE06 may leave it too narrow or closed, since the structure was relaxed without one, which can move the bonds that set it.", "The undoped crystal's own electrons and holes change the coefficient by 10 μV/K or more up to 10¹⁹ per cm³ at 600 K and up to 10¹⁹ at 900 K, and the second set's often at heavier doping and lower temperature too. Those values hang on the gap, and on giving electrons and holes the same relaxation time.", "The undoped values hang on the gap, and the coefficient above all on the assumption that electrons and holes have the same relaxation time. At 600 K the two sets disagree even in its sign, so the bands alone don't settle it. At 300 K they hold only for a perfect crystal, since a real one's defects can outnumber so few carriers.", "A null Seebeck coefficient at one doping is where the Fermi level would lie over 0.5 eV beyond the gap, which wasn't calculated.", "The remaining notes are on the crystal's structure and ground state.", "The ground state's bands, in r²SCAN, touch or overlap only slightly, and that functional can close a real gap."]}, "run_times": {"this_property": ["r²SCAN+SOC single point with band energies, 5 runs (10 atoms, 7×7×7 k-mesh): from 30 s (bands at 6 k-points) to 62 s (bands at 53 k-points) on 16 vCPUs (Intel Xeon), summing to 3.4 min.", "Gaussian-process model of a hybrid's correction to the bands, 4 runs: 1 s each on 4 vCPUs (Intel Xeon), summing to 4 s.", "HSE06+SOC single point with band energies, 3 runs (10 atoms, 3×3×3 k-mesh, light settings): from 90 s (bands at 18 k-points) to 3.0 min (bands at 12 k-points) on 16 vCPUs, summing to 7.5 min.", "BoltzTraP2, band interpolation and Boltzmann transport (10 atoms, 8 bands, 108 irreducible k-points): 7 s on 4 vCPUs (Intel Xeon).", "BoltzTraP2, band interpolation and search for valleys (10 atoms, 8 bands, 108 irreducible k-points): 8 s on 4 vCPUs (Intel Xeon).", "Together these used 2.9 vCPU-hours."]}}